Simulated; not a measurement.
{"material": "SrZrO₃/LaIn₀.₂₅Y₀.₇₅O₃ on LaIn₀.₂₅Y₀.₇₅O₃(001)", "family": "junctions of perovskite oxides", "design": {"substrate": "LaIn0.25Y0.75O3", "face": "001", "first": "SrZrO3", "second": "LaIn0.25Y0.75O3"}, "junction": "SrZrO₃/LaIn₀.₂₅Y₀.₇₅O₃ on LaIn₀.₂₅Y₀.₇₅O₃(001)", "structure": "perovskite", "substrate": "LaIn₀.₂₅Y₀.₇₅O₃", "face": "(001)", "method": {"program": "dft", "version": "0.2.0 for most permittivities and relaxations of superlattices", "settings": "PAW at 520 eV. Each layer is relaxed in r²SCAN as a strained bulk crystal. Its band edges are those of a dielectric-dependent hybrid, which is PBE0 with its share of exact exchange set once to the inverse of the layer's electronic permittivity in r²SCAN. r²SCAN adds the shifts from a finer k-mesh and from spin–orbit coupling. The potentials at the atoms of an r²SCAN superlattice line up the two layers, whose middles are held while the interfaces relax, and the barriers are the mean of its two interfaces'."}, "check_against_measurements": {"summary": "The barrier for holes was compared with five measured junctions (Schafranek et al., 2011; Treske et al., 2015; Baniecki et al., 2017; Kim et al., 2019; Hoffmann et al., 2026), which are too few for a verdict. Two of the five are photoemission values that their authors think 0.3 and 0.4 eV too small, and two more junctions were left out since laboratories disagree. Its mean error was 0.58 eV in a value, more than the measured values' mean size of 0.34 eV, and 0.43 eV in a change between two junctions, which beats predicting no change (0.73 eV) only through one of the five. Two barriers calculated as 1.1 eV were measured as 0.16 and 0.30 eV, and one calculated as −0.54 eV as 0.15 eV. HSE06, which hadn't been chosen beforehand, did better on the same five, with 0.37 eV in a value and 0.16 eV in a change. The barrier for electrons did worse than predicting no change, with a mean error of 1.2 eV on six junctions, whose values were derived from valence offsets and gaps, or from tunnelling fits that their authors call underestimates (Kim et al., 2017 and 2019; Cho et al., 2021). Alloys and the gaps are unchecked.", "properties": {"barrier for holes": {"bar": "missed, with too few cases, an error in a change of 0.43 eV, against a bar of 0.35 and 0.73 for predicting no change, and an error in a value of 0.58 eV, against a bar of 0.17", "least_change_taken_as_resolved": "0.75 eV"}}, "failed": {"barrier for electrons": "an error in a change of 0.83 eV, against a bar of 0.13 and 0.27 for predicting no change"}}, "warnings": "An alloy is one small ordered cell, the interfaces are undoped, and the atoms don't vibrate. Whether a layer could be grown, or would relax its strain, separate or take another structure, is untested. Each bulk layer keeps a centre of inversion, so a ferroelectric is calculated unpolarised. The superlattice's free planes can polarise. In five junctions with a titanate, barring their moves in the plane changed the r²SCAN line-up by up to 0.05 eV. Relaxed in the DFT code's r²SCAN, eleven alloys' lattice constants lay from 0.1% below to 0.8% above the interpolated ones, so an alloy's strains can be out by that much. Two B cations in equal amounts are in rock-salt order, whose gap may be far from a random alloy's. The layers share an AO plane at one interface and a BO₂ plane at the other, and the barriers are the mean of the two. Those planes leave no charge even where the cations' valences differ, so any electron gas is left out.", "definitions": "The barrier for electrons is the second layer's conduction edge less the first's, and that for holes is the first's valence edge less the second's. Of the four methods, the last is the result, and the only one that the check against measurements speaks of. The substrate only sets the lattice in the plane. Strain is positive under tension, against a lattice that in an alloy is interpolated linearly between calculated ones.", "barriers_from_the_first_layer_into_the_second_eV": {"r²SCAN": {"electrons": 0.843, "holes": -0.274}, "HSE06": {"electrons": 0.815, "holes": -0.293}, "dielectric-dependent hybrid": {"electrons": 0.784, "holes": -0.319}, "that hybrid with spin–orbit coupling": {"electrons": 0.796, "holes": -0.324}}, "calculated_alignment": "staggered (type II)", "layers": [{"material": "SrZrO₃", "is_an_ordered_model_of_an_alloy": false, "strains_along_the_cell_vectors_in_the_plane_percent": [2.55, 2.55], "principal_strains_in_the_plane_percent": [2.55, 2.55], "strain_along_the_growth_percent": -1.58, "mean_bonds_A": {"Zr–O": 2.122}, "mean_B_O_B_angles_degrees": {"in the plane": 159.0, "across the plane": 153.1}, "electronic_permittivity_r2scan": 4.25, "share_of_exact_exchange": 0.235, "orbitals_of_the_edges_r2scan": {"valence": {"O 2p": 0.988}, "conduction": {"O 2p": 0.02, "Zr 4d": 0.969, "Sr 5s": 0.008}}, "gap_eV": {"r²SCAN": 4.117, "HSE06": 5.134, "dielectric-dependent hybrid": 5.754, "that hybrid with spin–orbit coupling": 5.747}, "structure_before_relaxing_A": {"symbols": ["O", "O", "O", "O", "O", "O", "O", "O", "O", "O", "O", "O", "Zr", "Zr", "Zr", "Zr", "Sr", "Sr", "Sr", "Sr"], "cell": [[5.96, 0.0, 0.0], [0.0, 5.96, 0.0], [0.0, 0.0, 8.096912]], "positions": [[1.341, 1.639, -0.202408], [4.321, 1.341, 0.202408], [1.639, 4.619, -0.202408], [4.619, 4.321, 0.202408], [0.298021, 0.0, 2.024228], [2.681979, 2.98, 2.024228], [1.341, 1.639, 4.250864], [4.321, 1.341, 3.846048], [1.639, 4.619, 4.250864], [4.619, 4.321, 3.846048], [-0.298021, 0.0, 6.072684], [3.278021, 2.98, 6.072684], [0.0, 0.0, 0.0], [2.98, 2.98, 0.0], [0.0, 0.0, 4.048456], [2.98, 2.98, 4.048456], [2.98, 0.0, 2.024228], [0.0, 2.98, 2.024228], [2.98, 0.0, 6.072684], [0.0, 2.98, 6.072684]]}, "structure_after_relaxing_A": {"symbols": ["O", "O", "O", "O", "O", "O", "O", "O", "O", "O", "O", "O", "Zr", "Zr", "Zr", "Zr", "Sr", "Sr", "Sr", "Sr"], "cell": [[5.96, 0.0, 0.0], [0.0, 5.96, 0.0], [0.0, 0.0, 8.090233]], "positions": [[1.341766, 1.641192, 7.762781], [4.321766, 1.338808, 0.327452], [1.638234, 4.621192, 7.762781], [4.618234, 4.318808, 0.327452], [0.471909, 0.107541, 2.022558], [2.508091, 3.087541, 2.022558], [1.341766, 1.641192, 4.372568], [4.321766, 1.338808, 3.717665], [1.638234, 4.621192, 4.372568], [4.618234, 4.318808, 3.717665], [5.488091, -0.107541, 6.067675], [3.451909, 2.872459, 6.067675], [0.0, 0.0, 0.0], [2.98, 2.98, 0.0], [0.0, 0.0, 4.045116], [2.98, 2.98, 4.045116], [3.018779, -0.157446, 2.022558], [-0.038779, 2.822554, 2.022558], [2.941221, 0.157446, 6.067675], [0.038779, 3.137446, 6.067675]]}}, {"material": "LaIn₀.₂₅Y₀.₇₅O₃", "is_an_ordered_model_of_an_alloy": true, "strains_along_the_cell_vectors_in_the_plane_percent": [0.0, 0.0], "principal_strains_in_the_plane_percent": [0.0, 0.0], "strain_along_the_growth_percent": 0.27, "mean_bonds_A": {"In–O": 2.2, "Y–O": 2.256}, "mean_B_O_B_angles_degrees": {"in the plane": 141.9, "across the plane": 137.7}, "electronic_permittivity_r2scan": 4.3, "share_of_exact_exchange": 0.232, "orbitals_of_the_edges_r2scan": {"valence": {"O 2p": 0.93, "In 4d": 0.01, "Y 4d": 0.005, "La 5p": 0.029, "La 5d": 0.016}, "conduction": {"O 2s": 0.165, "O 2p": 0.082, "In 5s": 0.168, "Y 4s": 0.01, "Y 5s": 0.068, "Y 4d": 0.079, "La 5s": 0.017, "La 6s": 0.227, "La 5d": 0.032, "La 4f": 0.151}}, "gap_eV": {"r²SCAN": 4.687, "HSE06": 5.657, "dielectric-dependent hybrid": 6.219, "that hybrid with spin–orbit coupling": 6.219}, "structure_before_relaxing_A": {"symbols": ["O", "O", "O", "O", "O", "O", "O", "O", "O", "O", "O", "O", "In", "Y", "Y", "Y", "La", "La", "La", "La"], "cell": [[5.96, 0.0, 0.0], [0.0, 5.96, 0.0], [0.0, 0.0, 8.429]], "positions": [[1.341, 1.639, -0.210718], [4.321, 1.341, 0.210718], [1.639, 4.619, -0.210718], [4.619, 4.321, 0.210718], [0.29801, 0.0, 2.10725], [2.68199, 2.98, 2.10725], [1.341, 1.639, 4.425218], [4.321, 1.341, 4.003782], [1.639, 4.619, 4.425218], [4.619, 4.321, 4.003782], [-0.29801, 0.0, 6.32175], [3.27801, 2.98, 6.32175], [0.0, 0.0, 0.0], [2.98, 2.98, 0.0], [0.0, 0.0, 4.2145], [2.98, 2.98, 4.2145], [2.98, 0.0, 2.10725], [0.0, 2.98, 2.10725], [2.98, 0.0, 6.32175], [0.0, 2.98, 6.32175]]}, "structure_after_relaxing_A": {"symbols": ["O", "O", "O", "O", "O", "O", "O", "O", "O", "O", "O", "O", "In", "Y", "Y", "Y", "La", "La", "La", "La"], "cell": [[5.96, 0.0, 0.0], [0.0, 5.96, 0.0], [0.038082, -0.062303, 8.451574]], "positions": [[1.182139, 1.73007, 7.943289], [4.195958, 1.159225, 0.5385], [1.802124, 4.738473, 7.913074], [4.815943, 4.167627, 0.508285], [0.759621, 0.307349, 2.078448], [2.239399, 3.295028, 2.109943], [1.180549, 1.789712, 4.836259], [4.151377, 1.118609, 3.626178], [1.846705, 4.779089, 4.825396], [4.817533, 4.107985, 3.615315], [5.238461, -0.369652, 6.373125], [3.758683, 2.602669, 6.34163], [0.0, -0.0, 0.0], [2.98, 2.98, 0.0], [0.019041, -0.031151, 4.225787], [2.999041, 2.948849, 4.225787], [3.081752, -0.280396, 2.079291], [-0.060534, 2.681363, 2.053527], [2.91633, 0.218093, 6.372283], [0.098616, 3.216334, 6.398047]]}}], "superlattice": {"thicknesses_A": {"LaIn₀.₂₅Y₀.₇₅O₃": 23.2, "SrZrO₃": 26.3}, "atoms_held": [1, 3, 6, 8, 11, 14, 17, 20, 23, 26, 29, 31, 34, 36, 39, 42, 45, 48, 51, 53, 56, 59, 63, 66, 70, 73, 76, 79, 82, 85, 89, 92, 95, 98, 102, 105, 108, 111, 115, 118], "structure_before_relaxing_A": {"symbols": ["O", "O", "O", "O", "O", "O", "O", "O", "O", "O", "O", "O", "O", "O", "O", "O", "O", "O", "O", "O", "O", "O", "O", "O", "O", "O", "O", "O", "O", "O", "O", "O", "O", "In", "In", "In", "Y", "Y", "Y", "Y", "Y", "Y", "Y", "Y", "La", "La", "La", "La", "La", "La", "La", "La", "La", "La", "La", "O", "O", "O", "O", "O", "O", "O", "O", "O", "O", "O", "O", "O", "O", "O", "O", "O", "O", "O", "O", "O", "O", "O", "O", "O", "O", "O", "O", "O", "O", "O", "O", "O", "O", "O", "O", "O", "O", "O", "Zr", "Zr", "Zr", "Zr", "Zr", "Zr", "Zr", "Zr", "Zr", "Zr", "Zr", "Zr", "Zr", "Sr", "Sr", "Sr", "Sr", "Sr", "Sr", "Sr", "Sr", "Sr", "Sr", "Sr", "Sr", "Sr"], "cell": [[5.96, 0.0, 0.0], [0.0, 5.96, 0.0], [0.104726, -0.171333, 49.535086]], "positions": [[1.248783, 1.62104, 49.026801], [1.182139, 1.73007, 7.943289], [1.220221, 1.667767, 16.394863], [4.23404, 1.096922, 8.990074], [4.272122, 1.034619, 17.441648], [1.868768, 4.629443, 48.996586], [1.802124, 4.738473, 7.913074], [1.840206, 4.67617, 16.364648], [4.854025, 4.105324, 8.959859], [4.892107, 4.043021, 17.411433], [0.759621, 0.307349, 2.078448], [0.797703, 0.245046, 10.530022], [0.835785, 0.182743, 18.981596], [2.239399, 3.295028, 2.109943], [2.277481, 3.232725, 10.561517], [2.315563, 3.170422, 19.013091], [1.180549, 1.789712, 4.836259], [1.218631, 1.727409, 13.287833], [1.256713, 1.665106, 21.739407], [4.151377, 1.118609, 3.626178], [4.189459, 1.056306, 12.077752], [4.227541, 0.994003, 20.529326], [1.846705, 4.779089, 4.825396], [1.884787, 4.716786, 13.27697], [1.922869, 4.654483, 21.728544], [4.817533, 4.107985, 3.615315], [4.855615, 4.045682, 12.066889], [4.893697, 3.983379, 20.518463], [5.238461, 5.590348, 6.373125], [5.276543, 5.528045, 14.824699], [3.758683, 2.602669, 6.34163], [3.796765, 2.540366, 14.793204], [3.834847, 2.478063, 23.244778], [-0.0, -0.0, 0.0], [0.038082, 5.897697, 8.451574], [0.076164, 5.835394, 16.903148], [3.018082, 2.917697, 8.451574], [3.056164, 2.855394, 16.903148], [0.019041, 5.928849, 4.225787], [0.057123, 5.866546, 12.677361], [0.095205, 5.804243, 21.128935], [2.999041, 2.948849, 4.225787], [3.037123, 2.886546, 12.677361], [3.075205, 2.824243, 21.128935], [3.081752, 5.679604, 2.079291], [3.119834, 5.617301, 10.530865], [3.157916, 5.554998, 18.982439], [5.899466, 2.681363, 2.053527], [5.937548, 2.61906, 10.505101], [5.97563, 2.556757, 18.956675], [2.91633, 0.218093, 6.372283], [2.954412, 0.15579, 14.823857], [0.098616, 3.216334, 6.398047], [0.136698, 3.154031, 14.849621], [0.17478, 3.091728, 23.301195], [1.446491, 1.469859, 24.936935], [1.446491, 1.469859, 33.027168], [1.446491, 1.469859, 41.117401], [4.426492, 1.167475, 25.591839], [4.426492, 1.167475, 33.682072], [4.426492, 1.167475, 41.772305], [4.321766, 1.338808, 0.327452], [1.74296, 4.449859, 24.936935], [1.74296, 4.449859, 33.027168], [1.74296, 4.449859, 41.117401], [4.72296, 4.147475, 25.591839], [4.72296, 4.147475, 33.682072], [4.72296, 4.147475, 41.772305], [4.618234, 4.318808, 0.327452], [0.576634, -0.063792, 27.286945], [0.576634, -0.063792, 35.377178], [0.576634, -0.063792, 43.467411], [2.612816, 2.916208, 27.286945], [2.612816, 2.916208, 35.377178], [2.612816, 2.916208, 43.467411], [1.446491, 1.469859, 29.636955], [1.446491, 1.469859, 37.727188], [1.446491, 1.469859, 45.817421], [4.426492, 1.167475, 28.982052], [4.426492, 1.167475, 37.072285], [4.426492, 1.167475, 45.162518], [1.74296, 4.449859, 29.636955], [1.74296, 4.449859, 37.727188], [1.74296, 4.449859, 45.817421], [4.72296, 4.147475, 28.982052], [4.72296, 4.147475, 37.072285], [4.72296, 4.147475, 45.162518], [5.592816, 5.681126, 23.241829], [5.592817, 5.681126, 31.332062], [5.592817, 5.681126, 39.422295], [5.592816, 5.681126, 47.512528], [3.556635, 2.701126, 31.332062], [3.556635, 2.701126, 39.422295], [3.556635, 2.701126, 47.512528], [0.104725, 5.788667, 25.264387], [0.104725, 5.788667, 33.35462], [0.104725, 5.788667, 41.444853], [3.084726, 2.808667, 25.264387], [3.084726, 2.808667, 33.35462], [3.084726, 2.808667, 41.444853], [2.98, 2.98, 0.0], [0.104725, 5.788667, 29.309503], [0.104725, 5.788667, 37.399736], [0.104725, 5.788667, 45.489969], [3.084726, 2.808667, 29.309503], [3.084726, 2.808667, 37.399736], [3.084726, 2.808667, 45.489969], [3.123504, 5.631221, 27.286945], [3.123504, 5.631221, 35.377178], [3.123504, 5.631221, 43.467411], [0.065947, 2.651221, 27.286945], [6.025947, 2.651221, 35.377178], [6.025947, 2.651221, 43.467411], [3.045946, -0.013887, 23.241829], [3.045946, -0.013887, 31.332062], [3.045946, -0.013887, 39.422295], [3.045946, -0.013887, 47.512528], [0.143504, 2.966113, 31.332062], [0.143504, 2.966113, 39.422295], [0.143504, 2.966113, 47.512528]]}, "structure_after_relaxing_A": {"symbols": ["O", "O", "O", "O", "O", "O", "O", "O", "O", "O", "O", "O", "O", "O", "O", "O", "O", "O", "O", "O", "O", "O", "O", "O", "O", "O", "O", "O", "O", "O", "O", "O", "O", "In", "In", "In", "Y", "Y", "Y", "Y", "Y", "Y", "Y", "Y", "La", "La", "La", "La", "La", "La", "La", "La", "La", "La", "La", "O", "O", "O", "O", "O", "O", "O", "O", "O", "O", "O", "O", "O", "O", "O", "O", "O", "O", "O", "O", "O", "O", "O", "O", "O", "O", "O", "O", "O", "O", "O", "O", "O", "O", "O", "O", "O", "O", "O", "Zr", "Zr", "Zr", "Zr", "Zr", "Zr", "Zr", "Zr", "Zr", "Zr", "Zr", "Zr", "Zr", "Sr", "Sr", "Sr", "Sr", "Sr", "Sr", "Sr", "Sr", "Sr", "Sr", "Sr", "Sr", "Sr"], "cell": [[5.96, 0.0, 0.0], [0.0, 5.96, 0.0], [0.104726, -0.171333, 49.535086]], "positions": [[1.348562, 1.678151, 49.24646], [1.182139, 1.73007, 7.943289], [1.226049, 1.662892, 16.38216], [4.23404, 1.096922, 8.990074], [4.271797, 1.038145, 17.442223], [1.961854, 4.588313, 49.228994], [1.802124, 4.738473, 7.913074], [1.836367, 4.673948, 16.356964], [4.854025, 4.105324, 8.959859], [4.886529, 4.049641, 17.428102], [0.715272, 0.28036, 2.084756], [0.797703, 0.245046, 10.530022], [0.827503, 0.18311, 18.967852], [2.310071, 3.243585, 2.050512], [2.277481, 3.232725, 10.561517], [2.308216, 3.17455, 19.000972], [1.194356, 1.781922, 4.833273], [1.218631, 1.727409, 13.287833], [1.16091, 1.71632, 21.639051], [4.162223, 1.134467, 3.575047], [4.189459, 1.056306, 12.077752], [4.189759, 0.986606, 20.541335], [1.839877, 4.771194, 4.805717], [1.884787, 4.716786, 13.27697], [1.790332, 4.553014, 21.733741], [4.823621, 4.107362, 3.593503], [4.855615, 4.045682, 12.066889], [4.856096, 3.984254, 20.552854], [5.230623, 5.588621, 6.36895], [5.276543, 5.528045, 14.824699], [3.761706, 2.597876, 6.328869], [3.796765, 2.540366, 14.793204], [3.734558, 2.640776, 23.295417], [0.061369, -0.000335, 0.030558], [0.038082, 5.897697, 8.451574], [0.074497, 5.838612, 16.899964], [3.018082, 2.917697, 8.451574], [3.053897, 2.856237, 16.901918], [0.004105, 5.933972, 4.222546], [0.057123, 5.866546, 12.677361], [0.092256, 5.804527, 21.101069], [3.010151, 2.951694, 4.210905], [3.037123, 2.886546, 12.677361], [3.030845, 2.82033, 21.118486], [3.0743, 5.706739, 2.008402], [3.119834, 5.617301, 10.530865], [3.15557, 5.55714, 18.97258], [5.878793, 2.696742, 2.006602], [5.937548, 2.61906, 10.505101], [5.969027, 2.56312, 18.984903], [2.902631, 0.217545, 6.365059], [2.954412, 0.15579, 14.823857], [0.10297, 3.214587, 6.390202], [0.136698, 3.154031, 14.849621], [0.192236, 3.108737, 23.203408], [1.376273, 1.530174, 24.870266], [1.446491, 1.469859, 33.027168], [1.44726, 1.47119, 41.121829], [4.39007, 1.14981, 25.657613], [4.426492, 1.167475, 33.682072], [4.425357, 1.168919, 41.774433], [4.209437, 1.322327, 0.498534], [1.718145, 4.440906, 24.908727], [1.74296, 4.449859, 33.027168], [1.74297, 4.450514, 41.12503], [4.720961, 4.133276, 25.655003], [4.72296, 4.147475, 33.682072], [4.723218, 4.148541, 41.775886], [4.672565, 4.220116, 0.498573], [0.584103, -0.053675, 27.283759], [0.576634, -0.063792, 35.377178], [0.567739, -0.057579, 43.479946], [2.606826, 2.905897, 27.287409], [2.612816, 2.916208, 35.377178], [2.622634, 2.913063, 43.477752], [1.445227, 1.472387, 29.639299], [1.446491, 1.469859, 37.727188], [1.433646, 1.500893, 45.827316], [4.426946, 1.167958, 28.993712], [4.426492, 1.167475, 37.072285], [4.418049, 1.169417, 45.183919], [1.746215, 4.453713, 29.627864], [1.74296, 4.449859, 37.727188], [1.767186, 4.475266, 45.815171], [4.721261, 4.15027, 28.988227], [4.72296, 4.147475, 37.072285], [4.730338, 4.146789, 45.182967], [5.463846, 5.548927, 23.302349], [5.596548, 5.679147, 31.331325], [5.592817, 5.681126, 39.422295], [5.591885, 5.64742, 47.523294], [3.554954, 2.703185, 31.332498], [3.556635, 2.701126, 39.422295], [3.565665, 2.681814, 47.542758], [0.049845, 5.836894, 25.259025], [0.104725, 5.788667, 33.35462], [0.104655, 5.790735, 41.455804], [3.117677, 2.836671, 25.26074], [3.084726, 2.808667, 33.35462], [3.086148, 2.810108, 41.449835], [2.915989, 2.994466, 0.008598], [0.103942, 5.790425, 29.307883], [0.104725, 5.788667, 37.399736], [0.105567, 5.813141, 45.523864], [3.083378, 2.804794, 29.310479], [3.084726, 2.808667, 37.399736], [3.084503, 2.829567, 45.502261], [3.10885, 5.623909, 27.329751], [3.123504, 5.631221, 35.377178], [3.121353, 5.638816, 43.478237], [0.073858, 2.662551, 27.313279], [6.025947, 2.651221, 35.377178], [6.028027, 2.657377, 43.478839], [2.992556, 0.05521, 23.246641], [3.048139, -0.015547, 31.3388], [3.045946, -0.013887, 39.422295], [3.079459, 0.024311, 47.487897], [0.141134, 2.967516, 31.338295], [0.143504, 2.966113, 39.422295], [0.120481, 3.030669, 47.500109]]}}, "run_times": ["r²SCAN relaxation of a strained layer in the DFT code, 4 runs (20 atoms): 32 to 86 s each on 16 vCPUs (AMD EPYC).", "r²SCAN bands and permittivity of a strained layer in the DFT code, 2 runs (20 atoms): 71 to 153 s each on 16 vCPUs (AMD EPYC).", "r²SCAN, HSE06, dielectric-dependent hybrid and spin–orbit levels of a strained layer in the DFT code, 2 runs (20 atoms): 103 to 634 s each on 16 vCPUs (AMD EPYC, Intel Xeon).", "r²SCAN relaxation of the superlattice (120 atoms): 222 s on 16 vCPUs (AMD EPYC)."]}